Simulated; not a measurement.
{"material": "amorphous SiO₂/largely crystalline HfO₂ with an oxide layer of 75% Pm and 25% Lu", "family": "dipole layers between amorphous silica and largely crystalline hafnia", "design": {"dopant": "Pm", "codopant": "Lu", "share": 25}, "added_cations_1e14_per_cm2": {"Lu": 1.81, "Pm": 5.44}, "method": "Learned potentials made this structure. NEP89 quenched the two films, and PET-MAD relaxed them, and then, with every mass set to 25 u, melted the middle of the stack at 5000 K, held it at 3200 K for 4.5 ps, cooled it to 1400 K in 9 ps and then to 100 K, and relaxed it. r²SCAN in our DFT code at 500 eV (PAW, Γ point, dipole correction) then relaxed it for up to 12 steps, towards 0.12 eV/Å. Atoms tagged 0 stayed where the potentials put them, and those tagged 2 moved as one body. The undoped stacks' and crystalline oxides' values were calculated beforehand in our DFT code, with the same PAW files. A threshold shift is the vacuum step of a blank, which is the same stack with a layer of HfO₂, less this stack's. The learned potential is poor for open 4f shells, so it melted La in place of Pm, and only the DFT relaxation tells the two apart. There Pm is trivalent, with its 4f electrons held in the core, so their levels are left out of the gap.", "check_against_measurements": "This method missed its check: for six elements, differences between mean shifts were 0.32 V off, where 0.25 was allowed and predicting no change gives 0.44. That supports a large change's direction, and not its size. The other quantities are unchecked. No measured shift was compared for Lu. No measured shift was compared for Pm.", "limits": "There is no silicon channel, gate metal or fixed charge, and the layer was put at the interface by hand. The potentials have no explicit long-range electrostatics. PET-MAD's energies favour large dipoles more than r²SCAN's do, so it probably exaggerates differences between layers. The slab's free faces can set its gap. The melt's height is fixed by an assumed volume for each oxide, which the added thickness mostly repeats.", "note": "This is one small glass. Its step scatters from glass to glass by 0.6 to 1.2 V, depending on the layer, so only the mean of many is a prediction. A state's shares are as our DFT code divides it among the atoms, and another division would give other shares.", "caution": "Some of these results are doubtful; see the notes after them.", "zero_of_the_shifts": "The blank only adds HfO₂ to HfO₂, which should shift nothing, yet its vacuum step lies 0.26 ± 0.05 V from that of the stack with no layer, for an unknown cause. So the zero of these shifts is unsure by about that much, and those from the blank were mostly more negative than the measured ones.", "threshold_shift_of_all_cells_V": {"mean": -0.465, "standard_error": 0.071, "cells": 128, "mean_from_the_stack_with_no_layer": -0.201}, "r2SCAN": {"vacuum_step_hafnia_less_silica_eV": -1.519, "slab_gap_eV": 3.909, "highest_filled_state_shares": {"O": 0.95, "Si": 0.01, "Hf": 0.0, "Pm": 0.03, "Lu": 0.0}, "lowest_empty_state_shares": {"O": 0.43, "Si": 0.0, "Hf": 0.55, "Pm": 0.02, "Lu": 0.0}, "threshold_shift_V": 0.785, "largest_force_left_eV_per_angstrom": 0.273, "dopants": {"Lu": {"effective_coordination_number": 4.39, "oxygen_bond_angstrom": 2.108, "share_of_its_oxygens_on_Si": 0.88, "share_of_its_oxygens_on_Hf": 0.12}, "Pm": {"effective_coordination_number": 4.52, "oxygen_bond_angstrom": 2.312, "share_of_its_oxygens_on_Si": 0.33, "share_of_its_oxygens_on_Hf": 0.48}}, "Si_O_Si_bridges": 41, "oxygens_on_one_Si": 14, "O_O_bonds": 0}, "structure_from_the_learned_potentials": {"cell_angstrom": [10.5, 10.5, 30.0], "elements": "O O Si O O O O O O O Si O O O Si Si O O Si Si O O Si Si O O Si O Si Si O Si Si Si Si Si O Si Si O Si O Si O O O O O Si O O O O O O Si O O O O O O O Si O O Si O O O O O O Hf Hf Hf O O O Hf O O O O O Hf O O O Hf Hf Hf O O O Hf O O O O O Hf O O O O O O O Hf O O O O Hf O Hf O O Hf Hf O O O Hf O O O O O Hf O Hf Hf Hf Hf O Hf O O O Hf O Hf Pm Lu O Pm Pm O O O O Pm O O O O O O Lu O Pm Pm", "tags": "10100010110100101111011010000011100011111111101011110000100000100001011122112221211122111112122221211212212122121111121221112222222111121112222111111111111111111111", "positions_angstrom": [[8.478, 8.718, 10.349], [10.096, 2.97, 6.409], [0.672, 10.078, 11.664], [10.276, 7.886, 8.532], [8.275, 9.634, 7.888], [0.673, 5.413, 7.65], [8.056, 3.956, 10.869], [6.567, 9.819, 5.744], [1.108, 6.375, 10.117], [0.888, 10.031, 10.01], [7.968, 6.648, 6.758], [7.092, 0.266, 15.7], [10.433, 0.871, 7.953], [6.603, 4.826, 8.75], [6.357, 6.873, 12.48], [10.237, 1.318, 6.398], [4.295, 9.127, 14.518], [6.484, 10.452, 12.809], [7.038, 1.868, 15.354], [1.57, 2.322, 11.008], [8.426, 7.992, 5.902], [1.483, 1.021, 11.965], [4.463, 2.296, 17.104], [3.906, 7.888, 8.308], [3.056, 7.034, 11.749], [9.047, 0.356, 5.774], [1.273, 0.52, 8.784], [5.052, 3.951, 6.928], [8.095, 9.594, 6.276], [8.754, 8.41, 8.84], [5.294, 4.214, 10.828], [3.989, 8.342, 11.364], [4.461, 2.863, 10.55], [2.573, 0.771, 6.244], [4.541, 2.48, 7.379], [5.128, 10.182, 6.409], [3.395, 9.668, 12.052], [5.613, 1.305, 12.91], [1.401, 6.954, 11.596], [9.777, 10.336, 12.413], [6.753, 4.806, 10.365], [6.961, 7.413, 15.819], [3.391, 10.166, 13.64], [2.98, 3.139, 11.28], [0.905, 5.944, 12.726], [2.347, 10.496, 7.68], [7.34, 7.439, 20.69], [4.578, 6.407, 8.159], [9.237, 3.016, 10.24], [0.145, 3.155, 11.207], [6.946, 6.189, 11.125], [8.704, 1.534, 10.271], [7.896, 7.128, 8.327], [5.435, 1.147, 7.091], [3.135, 2.264, 6.583], [9.962, 4.317, 7.371], [6.564, 2.29, 13.793], [4.354, 2.448, 8.985], [2.32, 7.533, 8.069], [6.473, 6.124, 6.4], [8.878, 5.3, 6.648], [1.109, 0.936, 5.564], [4.012, 8.54, 9.771], [0.96, 6.769, 8.544], [9.624, 3.639, 8.818], [4.681, 8.892, 7.294], [5.628, 5.337, 7.551], [5.308, 1.742, 11.364], [3.78, 10.468, 5.485], [0.888, 8.459, 11.989], [4.178, 1.115, 13.64], [1.73, 1.916, 9.458], [5.888, 5.743, 22.505], [7.142, 2.241, 24.086], [8.752, 4.008, 19.199], [6.231, 2.191, 20.332], [8.611, 5.745, 22.691], [5.888, 2.242, 22.504], [5.85, 0.492, 24.461], [3.497, 7.53, 19.199], [5.849, 7.498, 24.46], [7.482, 5.771, 18.629], [1.998, 0.41, 20.599], [2.363, 2.269, 19.02], [0.596, 3.994, 24.452], [9.727, 7.493, 22.979], [7.534, 7.705, 13.236], [9.982, 7.441, 20.86], [4.774, 3.971, 20.811], [3.441, 0.452, 19.167], [8.788, 7.416, 19.225], [7.145, 9.24, 24.086], [10.027, 0.539, 20.773], [3.363, 2.244, 22.7], [5.891, 9.238, 22.503], [9.725, 3.993, 22.978], [0.596, 0.493, 24.453], [7.319, 4.012, 20.667], [8.612, 9.242, 22.692], [7.506, 2.503, 18.69], [5.462, 8.113, 11.885], [4.475, 7.496, 22.99], [2.309, 5.745, 18.748], [8.292, 7.491, 24.509], [3.037, 3.993, 24.512], [4.753, 7.408, 20.857], [5.849, 3.996, 24.461], [9.848, 9.093, 18.846], [8.29, 3.993, 24.504], [1.887, 9.242, 24.086], [9.963, 4.011, 20.84], [0.595, 7.493, 24.453], [10.047, 5.738, 18.804], [2.206, 9.239, 18.658], [6.17, 5.698, 20.464], [3.569, 3.668, 17.091], [0.826, 2.208, 20.368], [0.638, 5.737, 22.496], [4.772, 0.636, 20.836], [1.889, 5.741, 24.085], [7.144, 5.743, 24.086], [7.123, 8.5, 18.432], [4.681, 9.28, 19.143], [5.796, 2.505, 16.226], [9.726, 0.494, 22.98], [3.36, 9.246, 22.7], [3.036, 0.494, 24.515], [3.361, 5.745, 22.699], [0.635, 2.241, 22.498], [8.292, 0.492, 24.508], [4.476, 0.494, 22.991], [10.121, 2.537, 18.701], [6.112, 7.046, 17.452], [0.764, 9.303, 20.331], [6.181, 9.196, 20.405], [4.477, 3.996, 22.989], [4.896, 5.76, 18.887], [3.452, 4.026, 19.212], [7.233, 0.367, 20.08], [0.637, 9.238, 22.498], [8.608, 2.242, 22.692], [1.889, 2.243, 24.084], [3.035, 7.493, 24.513], [0.913, 5.766, 20.397], [9.749, 7.299, 14.216], [8.041, 10.406, 11.344], [1.55, 3.678, 14.641], [2.29, 8.742, 16.11], [8.639, 0.594, 18.145], [1.933, 10.116, 14.261], [1.96, 7.533, 20.568], [8.516, 2.448, 15.595], [0.105, 8.147, 15.961], [1.194, 4.989, 16.547], [4.885, 2.299, 18.766], [2.388, 6.382, 15.308], [1.984, 4.062, 20.655], [9.802, 5.201, 15.159], [4.229, 7.613, 17.237], [3.734, 0.848, 17.084], [6.387, 9.057, 14.603], [5.408, 5.94, 13.367], [10.005, 3.392, 13.939], [3.208, 5.17, 13.663]]}, "structure_after_r2SCAN": {"cell_angstrom": [10.5, 10.5, 30.0], "elements": "O O Si O O O O O O O Si O O O Si Si O O Si Si O O Si Si O O Si O Si Si O Si Si Si Si Si O Si Si O Si O Si O O O O O Si O O O O O O Si O O O O O O O Si O O Si O O O O O O Hf Hf Hf O O O Hf O O O O O Hf O O O Hf Hf Hf O O O Hf O O O O O Hf O O O O O O O Hf O O O O Hf O Hf O O Hf Hf O O O Hf O O O O O Hf O Hf Hf Hf Hf O Hf O O O Hf O Hf Pm Lu O Pm Pm O O O O Pm O O O O O O Lu O Pm Pm", "tags": "10100010110100101111011010000011100011111111101011110000100000100001011122112221211122111112122221211212212122121111121221112222222111121112222111111111111111111111", "positions_angstrom": [[8.504, 8.724, 10.345], [10.096, 2.97, 6.409], [0.759, 10.094, 11.662], [10.276, 7.886, 8.532], [8.275, 9.634, 7.888], [0.673, 5.413, 7.65], [8.039, 3.881, 10.831], [6.567, 9.819, 5.744], [1.168, 6.418, 10.141], [0.921, 10.028, 10.012], [7.968, 6.648, 6.758], [7.542, 0.472, 15.322], [10.433, 0.871, 7.953], [6.603, 4.826, 8.75], [6.62, 7.018, 12.418], [10.237, 1.318, 6.398], [4.561, 9.328, 14.461], [6.508, 10.531, 12.728], [7.553, 2.06, 15.002], [1.613, 2.349, 10.98], [8.426, 7.992, 5.902], [1.555, 1.045, 11.941], [5.252, 2.672, 16.979], [3.906, 7.888, 8.308], [3.182, 7.054, 11.786], [9.047, 0.356, 5.774], [1.273, 0.52, 8.784], [5.052, 3.951, 6.928], [8.095, 9.594, 6.276], [8.754, 8.41, 8.84], [5.292, 4.312, 10.835], [4.104, 8.379, 11.357], [4.489, 2.935, 10.524], [2.573, 0.771, 6.244], [4.541, 2.48, 7.379], [5.128, 10.182, 6.409], [3.533, 9.717, 12.049], [5.724, 1.433, 12.812], [1.51, 6.99, 11.616], [9.901, 10.262, 12.488], [6.791, 4.818, 10.363], [7.869, 7.837, 15.712], [3.57, 10.299, 13.6], [3.009, 3.173, 11.246], [0.986, 6.05, 12.798], [2.347, 10.496, 7.68], [8.148, 7.855, 20.597], [4.578, 6.407, 8.159], [9.295, 3.018, 10.26], [0.22, 3.235, 11.218], [7.115, 6.188, 11.11], [8.912, 1.495, 10.329], [7.896, 7.128, 8.327], [5.435, 1.147, 7.091], [3.135, 2.264, 6.583], [9.962, 4.317, 7.371], [6.728, 2.438, 13.578], [4.354, 2.448, 8.985], [2.32, 7.533, 8.069], [6.473, 6.124, 6.4], [8.878, 5.3, 6.648], [1.109, 0.936, 5.564], [4.011, 8.554, 9.765], [0.96, 6.769, 8.544], [9.624, 3.639, 8.818], [4.681, 8.892, 7.294], [5.628, 5.337, 7.551], [5.388, 1.821, 11.269], [3.78, 10.468, 5.485], [1.069, 8.507, 12.015], [4.281, 1.28, 13.544], [1.721, 1.933, 9.434], [6.668, 6.182, 22.381], [7.922, 2.68, 23.963], [9.491, 4.443, 19.139], [6.952, 2.636, 20.233], [9.391, 6.184, 22.568], [6.668, 2.68, 22.38], [6.63, 0.931, 24.337], [4.296, 7.954, 19.046], [6.629, 7.936, 24.337], [8.25, 6.167, 18.531], [2.748, 0.822, 20.448], [3.147, 2.708, 18.91], [1.376, 4.432, 24.329], [10.507, 7.932, 22.856], [7.793, 7.945, 13.072], [10.774, 7.874, 20.72], [5.543, 4.408, 20.65], [4.214, 0.878, 19.022], [9.569, 7.84, 19.085], [7.925, 9.678, 23.963], [10.772, 0.989, 20.576], [4.143, 2.683, 22.577], [6.671, 9.677, 22.379], [10.505, 4.432, 22.855], [1.376, 0.931, 24.33], [8.095, 4.466, 20.61], [9.392, 9.681, 22.569], [8.266, 2.932, 18.651], [5.609, 8.139, 11.774], [5.255, 7.935, 22.867], [3.042, 6.202, 18.571], [9.072, 7.93, 24.386], [3.817, 4.432, 24.389], [5.542, 7.83, 20.728], [6.629, 4.434, 24.338], [10.629, 9.501, 18.72], [9.07, 4.432, 24.381], [2.667, 9.681, 23.962], [10.755, 4.452, 20.736], [1.375, 7.932, 24.33], [10.799, 6.141, 18.702], [2.96, 9.609, 18.498], [6.939, 6.131, 20.348], [4.423, 4.069, 16.968], [1.647, 2.678, 20.249], [1.418, 6.176, 22.373], [5.514, 1.091, 20.724], [2.669, 6.18, 23.961], [7.924, 6.182, 23.962], [7.845, 8.862, 18.352], [5.429, 9.71, 19.054], [6.586, 2.798, 16.11], [10.506, 0.933, 22.857], [4.14, 9.684, 22.577], [3.816, 0.933, 24.392], [4.141, 6.184, 22.575], [1.415, 2.68, 22.375], [9.072, 0.931, 24.384], [5.256, 0.933, 22.868], [10.891, 2.98, 18.624], [6.918, 7.398, 17.303], [1.581, 9.686, 20.187], [6.95, 9.588, 20.285], [5.257, 4.434, 22.866], [5.662, 6.216, 18.75], [4.219, 4.48, 19.001], [7.988, 0.784, 20.08], [1.417, 9.677, 22.375], [9.388, 2.681, 22.568], [2.669, 2.682, 23.961], [3.815, 7.932, 24.39], [1.704, 6.201, 20.266], [9.923, 7.612, 14.391], [8.174, 10.392, 11.408], [1.984, 4.169, 14.761], [2.87, 8.895, 16.091], [9.568, 1.071, 18.468], [2.174, 10.192, 14.356], [2.778, 7.957, 20.459], [9.028, 2.666, 14.976], [0.77, 7.904, 16.157], [1.513, 5.699, 16.445], [5.661, 2.677, 18.643], [3.109, 6.758, 15.3], [2.777, 4.522, 20.506], [10.049, 5.587, 15.19], [5.099, 8.095, 17.07], [4.471, 1.254, 16.985], [6.66, 9.258, 14.512], [5.791, 6.14, 13.468], [10.522, 3.926, 13.852], [3.601, 5.459, 13.7]]}, "notes_on_the_results": {"known_limit": "Where our DFT code holds a lanthanide's 4f shell in the core, it uses pslibrary's PAW files with an added f projector. That projector was set by agreement with VASP, so a repeat in VASP isn't wholly independent. "}, "run_times": ["melt and quench of 2 cells with the learned potential PET-MAD, 64 runs (164 atoms): 3,929 to 6,379 s each on 4 vCPUs (AMD EPYC).", "r²SCAN relaxation in our DFT code, 128 runs (164 atoms): 197 to 1,053 s each on 16 vCPUs (AMD EPYC, Intel Xeon).", "HSE06 single point in our DFT code, 4 runs (164 atoms): 778 to 956 s each on 16 vCPUs (AMD EPYC, Intel Xeon)."]}